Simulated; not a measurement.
{"formula": "ScZr3Rh4", "space_group": "Pmmm", "property": "plasma frequency and Fermi velocity", "method": {"name": "r²SCAN", "program": "The DFT code and BoltzTraP2 26.3.1", "known_error": "In our tests on 28 metals, its plasma frequencies missed the measured ones by 13% in the median and were mostly too high, most of all in the magnets Fe and FeSn, at 1.7 and 2.6 times the measured."}, "notes": ["BoltzTraP2 interpolated the bands from 632 irreducible k-points. The sums over the Fermi surface are at 300 K, without spin–orbit coupling. The plasma frequency is Drude's, unscreened. All electrons are taken to have one mean free path λ, which isn't calculated. Correlations that make electrons heavier are left out."], "structure": {"cell": {"a": 3.186, "b": 4.673, "c": 9.359}, "sites": [["Sc", "1a", 0, 0, 0], ["Zr", "1c", 0, 0, 0.5], ["Zr", "2r", 0, 0.5, 0.2468], ["Rh", "1f", 0.5, 0.5, 0], ["Rh", "1h", 0.5, 0.5, 0.5], ["Rh", "2s", 0.5, 0, 0.2494]], "relaxed_in": "r²SCAN", "starting_structure": "a calculated one from the Alexandria database"}, "values": {"plasma_frequency_eV": 5.61, "rms_fermi_velocity_1e5_m_per_s": 5.09, "resistivity_times_mean_free_path_1e-16_ohm_m2": 8.54, "lowest_plasma_frequency_eV": 4.9, "highest_plasma_frequency_eV": 6.33, "resistivity_times_mean_free_path_along_best_axis_1e-16_ohm_m2": 7.0, "resistivity_times_mean_free_path_along_worst_axis_1e-16_ohm_m2": 9.98}, "ground_state": {"method": "r²SCAN", "program": "dft", "energy_above_hull_meV_per_atom": 56, "magnetic_order": "none"}, "notes_on_the_results": {"notes": ["The plasma frequency is 6.33 eV along b, 5.51 along c and 4.90 along a, with a root mean square of 5.61. On their own k-mesh, these sums have 0.81 states per eV and atom at the Fermi level.", "The resistivity times λ is 7.00 × 10⁻¹⁶ Ω m² along b, 9.25 along c and 9.98 along a, with a harmonic mean of 8.54."]}, "run_times": {"this_property": ["r²SCAN single point with band energies (8 atoms, 324 k-points, bands at 107 k-points): 18 s on 4 vCPUs (AMD EPYC).", "r²SCAN single point with band energies, 4 runs (8 atoms, 324 k-points): from 11 s (bands at 249 k-points) to 13 s (bands at 632 k-points) on 16 vCPUs (AMD EPYC), summing to 47 s.", "BoltzTraP2, band interpolation and Boltzmann transport, 3 runs (8 atoms): from 7 s (12 bands, 107 irreducible k-points) to 8 s (12 bands, 632 irreducible k-points) on 4 vCPUs (AMD EPYC), summing to 22 s.", "Together these used 15 vCPU-minutes."]}}